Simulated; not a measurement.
{"formula": "Ca2GeS3", "space_group": "Immm", "property": "large polarons", "method": {"name": "r²SCAN, by Fröhlich's model and Feynman's solution of it, from the band masses, the Born charges and the vibrations at Γ", "program": "dft", "known_error": "In our tests on six simple semiconductors and halides, the electrons' coupling lay within 20% of the value that follows from measurements in five (listed by Devreese, arXiv:cond-mat/0004497) and was half of it in CuCl (whose measured phonon we took from memory), and holes, edges of d or f bands and compounds of Pb, Bi or Po weren't tested."}, "notes": ["The remaining notes are on the crystal's structure and ground state.", "The gap in r²SCAN is typically 20 to 30% too narrow, by our tests."], "caution": "Some of these results are doubtful; see the notes after them.", "structure": {"cell": {"a": 3.977, "b": 5.61, "c": 11.949}, "sites": [["Ca", "4i", 0, 0, 0.3341], ["Ge", "2a", 0, 0, 0], ["S", "2d", 0.5, 0, 0.5], ["S", "4j", 0.5, 0, 0.1624]], "relaxed_in": "r²SCAN", "starting_structure": "a calculated one from the Alexandria database"}, "values": {"electron_frohlich_coupling": null, "electron_polaron_binding_meV": null, "electron_polaron_mass_m_e": null, "hole_frohlich_coupling": null, "hole_polaron_binding_meV": null, "hole_polaron_mass_m_e": null, "mean_longitudinal_polar_phonon_meV": null}, "ground_state": {"method": "r²SCAN", "program": "dft", "energy_above_hull_meV_per_atom": 107, "magnetic_order": "none"}, "notes_on_the_results": {"notes": ["A vibration at Γ is imaginary, at 176i cm⁻¹, so the crystal would distort. That vibration's kinetic energy is 65% S and 34% Ge. The model can't be solved with that vibration. ε∞, which doesn't depend on the vibrations, is 8.01."]}, "run_times": {"this_property": ["r²SCAN DFPT Γ-point phonons, permittivity and Born charges with their ground state (6 atoms, 120 k-points, 1,875-point k-mesh for the density and further k-points of its own for the field's response): 29 s on 16 vCPUs (AMD EPYC).", "r²SCAN single point with band energies, 6 runs (6 atoms, 64 k-points): from 5 s (bands at 1 k-point) to 15 s (bands at 91 k-points) on 4 vCPUs (Intel Xeon), summing to 53 s.", "r²SCAN single point with band energies (6 atoms, 64 k-points, bands at 393 k-points): 5 s on 16 vCPUs (AMD EPYC).", "Together these used 13 vCPU-minutes."]}}